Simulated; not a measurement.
{"material": "amorphous Ta₀.₇Si₀.₃O₂.₃₅ on monolayer MoS₂", "family": "amorphous insulators on monolayer channels", "design": {"channel": "MoS2", "host": "Ta", "guest": "Si", "share": 0.3, "nitrogen": 0}, "what": "one periodic stack of amorphous Ta₀.₇Si₀.₃O₂.₃₅ and monolayer MoS₂, with two interfaces", "formula": "Mo12Ta24H8O84S24Si10", "method": "A stack is periodic, with one perfect trigonal prismatic sheet of 12 formula units between the two faces of a film of the insulator. The film was melted and quenched alone by the learned potential PET-MAD, with every mass set to 25 u, and four hydrogens on each face, which extra anions balance (two H₂O in an oxide). Restraints kept it within 21 Å, the anions apart, and each hydrogen on an anion near its face. That potential, with D3's dispersion, laid the sheet on the film and set the stack's height. Then r²SCAN+rVV10 relaxed its atoms for up to about eight steps at Γ, and r²SCAN at one other k-point lined up the sheet and the film's middle by the potentials at their atoms. The insulator's edges are medians over 6 cells of the glass alone, which PET-MAD quenched and r²SCAN relaxed. They are from PBE0 with 1/ε∞ of exact exchange, in one snapshot of PET-MAD's zero-point and 300 K vibrations. The sheet is cut from the 2H crystal, as r²SCAN+rVV10 relaxes that. Its edges are the free sheet's in HSE06, each moved as spin–orbit coupling moves r²SCAN's. The code is our DFT code, but for the crystal, the spin–orbit shifts and the glass's ε∞, which are VASP's.", "check_against_measurements": {"summary": "This method failed its check, against 20 barriers for holes by photoemission on MoS₂ and WS₂ of one or more layers. A change of insulator was 1.31 eV off (root mean square), where 0.5 was allowed and predicting no change gives 1.28. The values were 1.0 eV off, and the worst, one each of TiO₂ and ZnO, 2.5 eV. Three changes of channel on silica were 0.95 eV off, against 0.57. Six conduction edges by internal photoemission were from 0.4 eV too low to 1.4 eV too high. These figures are from before hydrogen was tethered to the anions in the melt. The channel's gap, which the barrier for electrons subtracts, is unchecked, as are the density, the permittivity and the bonds.", "properties": {}}, "caveats": ["The barriers rest on the dipoles of the film's faces, which the potential and the assumed amount of hydrogen set, and the standard errors leave that out. The potential feels no long-range field, and nothing keeps a film unpolarised. So a stack's barriers are for the film's middle, between faces whose own can differ by 2 eV. An insulator that is grown on a sheet may meet it quite differently, and its screening of the sheet's gap isn't included.", "A stack has a gap if r²SCAN gives it over 0.3 eV at its one k-point. The others are averaged in, and the mean is unsound if they are the majority.", "By our own rule, a cell is partly crystallised if its cations' strongest Bragg peak is over half a perfect crystal's. Glassy ones have 0.15 to 0.4 of it, and some lie between.", "The hybrid's gaps of these glasses can miss those of real films by about 2 eV either way. Silica's is 9.9 eV against a measured 8.9 (Afanas'ev and Stesmans, 2000).", "The quick quench leaves defects in some films, such as molecules of water, or silicon with under four anions."], "this_stack": {"electron_barrier_ev": 1.952, "hole_barrier_ev": 2.141, "r2scan_gap_at_one_k_point_ev": 2.127}, "mean_of_all_stacks": {"electron_barrier_ev": 1.301, "hole_barrier_ev": 2.797, "percent_with_a_gap": 100.0}, "partly_crystallised": false, "strongest_bragg_peak_of_the_cations": 0.339, "closest_pair_across_without_hydrogen": {"atoms": "S–O", "angstrom": 3.07}, "hydrogens_on_no_anion": 0, "oxygens_with_two_or_more_hydrogens": 0, "silicons_with_under_four_anions": 0, "quench_ps": 13.8, "structure_from_learned_potential": {"lattice_angstrom": [[11.0, 0.0, 0.0], [-5.5, 9.526, 0.0], [0.0, 0.0, 26.037]], "sites_fractional": [["Mo", 0.1661, 0.6709, 0.0577], ["S", 0.8324, 0.3362, 0.9985], ["S", 0.8329, 0.3383, 0.1181], ["Mo", 0.3319, 0.0041, 0.0582], ["S", 0.9988, 0.6705, 0.998], ["S", 0.9987, 0.6721, 0.1163], ["Mo", 0.1646, 0.1709, 0.0586], ["S", 0.831, 0.8383, 0.9993], ["S", 0.8327, 0.8378, 0.118], ["Mo", 0.3314, 0.5037, 0.0585], ["S", 0.9985, 0.1708, 0.9989], ["S", 0.9991, 0.172, 0.1185], ["Mo", 0.4992, 0.8383, 0.0586], ["S", 0.1651, 0.5029, 0.9984], ["S", 0.1651, 0.5051, 0.118], ["Mo", 0.4971, 0.3356, 0.0589], ["S", 0.166, 0.0055, 0.9985], ["S", 0.1652, 0.0042, 0.1178], ["Mo", 0.6644, 0.6702, 0.0588], ["S", 0.3315, 0.3368, 0.9988], ["S", 0.3309, 0.3373, 0.1185], ["Mo", 0.8327, 0.0054, 0.059], ["S", 0.4986, 0.6705, 0.999], ["S", 0.498, 0.6716, 0.1182], ["Mo", 0.6658, 0.1704, 0.0586], ["S", 0.3332, 0.8384, 0.9984], ["S", 0.3313, 0.838, 0.1178], ["Mo", 0.832, 0.5028, 0.0579], ["S", 0.4987, 0.1705, 0.9988], ["S", 0.4981, 0.1697, 0.1183], ["Mo", 0.9992, 0.8385, 0.0577], ["S", 0.6627, 0.5015, 0.9995], ["S", 0.6663, 0.5033, 0.1179], ["Mo", 0.9988, 0.3371, 0.0585], ["S", 0.6664, 0.0039, 0.9995], ["S", 0.6661, 0.0049, 0.1186], ["O", 0.5672, 0.9863, 0.4162], ["O", 0.5342, 0.7707, 0.8751], ["O", 0.9972, 0.8764, 0.711], ["Ta", 0.4136, 0.9586, 0.6636], ["O", 0.6561, 0.0569, 0.8888], ["Ta", 0.47, 0.4907, 0.5075], ["Ta", 0.5682, 0.84, 0.4574], ["O", 0.1672, 0.6951, 0.3264], ["O", 0.3171, 0.7489, 0.2416], ["Ta", 0.8843, 0.8927, 0.6591], ["O", 0.4952, 0.1371, 0.503], ["O", 0.2082, 0.4198, 0.3843], ["O", 0.2574, 0.6049, 0.856], ["Ta", 0.493, 0.4252, 0.2736], ["O", 0.251, 0.5924, 0.7008], ["Ta", 0.7645, 0.1217, 0.5919], ["O", 0.6884, 0.0737, 0.7824], ["O", 0.2458, 0.1467, 0.7303], ["O", 0.1138, 0.4001, 0.2502], ["O", 0.796, 0.3039, 0.6007], ["Si", 0.4903, 0.2382, 0.4594], ["O", 0.502, 0.7721, 0.3252], ["O", 0.1597, 0.3014, 0.6795], ["Ta", 0.5722, 0.5349, 0.6495], ["O", 0.7418, 0.7231, 0.6388], ["O", 0.5534, 0.2195, 0.4062], ["O", 0.8448, 0.0353, 0.6343], ["Si", 0.5824, 0.107, 0.3771], ["O", 0.6863, 0.3448, 0.8753], ["O", 0.9234, 0.4562, 0.6828], ["Ta", 0.9519, 0.4854, 0.5813], ["O", 0.4981, 0.6281, 0.6864], ["O", 0.297, 0.5381, 0.3089], ["Ta", 0.7116, 0.1955, 0.8384], ["O", 0.2826, 0.3691, 0.5096], ["O", 0.2221, 0.8618, 0.6879], ["Ta", 0.4609, 0.8794, 0.2855], ["O", 0.068, 0.4456, 0.7674], ["O", 0.4336, 0.5061, 0.8481], ["Ta", 0.3426, 0.0922, 0.7778], ["Si", 0.1023, 0.8246, 0.7309], ["Ta", 0.2229, 0.2778, 0.4304], ["O", 0.4588, 0.0934, 0.7278], ["O", 0.874, 0.4267, 0.515], ["Si", 0.4157, 0.6441, 0.8398], ["Ta", 0.4174, 0.5948, 0.3735], ["O", 0.9237, 0.7779, 0.5082], ["O", 0.5175, 0.5129, 0.3372], ["O", 0.3267, 0.3984, 0.7591], ["O", 0.7638, 0.5783, 0.7936], ["O", 0.6935, 0.4912, 0.6891], ["O", 0.6106, 0.9818, 0.242], ["Si", 0.8607, 0.2797, 0.3108], ["O", 0.6384, 0.072, 0.6589], ["Ta", 0.4104, 0.9863, 0.5501], ["O", 0.0957, 0.4862, 0.4626], ["O", 0.296, 0.2979, 0.2713], ["Si", 0.3169, 0.3612, 0.8202], ["O", 0.4854, 0.1107, 0.8321], ["O", 0.9816, 0.5534, 0.8566], ["O", 0.2228, 0.9322, 0.5349], ["O", 0.7355, 0.198, 0.3514], ["O", 0.5934, 0.3415, 0.2667], ["Ta", 0.1508, 0.5806, 0.268], ["Ta", 0.1684, 0.3268, 0.3146], ["O", 0.7838, 0.2489, 0.2543], ["O", 0.3275, 0.1909, 0.4471], ["O", 0.0432, 0.1559, 0.4585], ["O", 0.5948, 0.7397, 0.407], ["Ta", 0.0801, 0.4196, 0.6889], ["O", 0.7919, 0.6642, 0.8984], ["O", 0.9613, 0.4525, 0.318], ["O", 0.6104, 0.0096, 0.554], ["Si", 0.8914, 0.1232, 0.4794], ["O", 0.5656, 0.3949, 0.4843], ["O", 0.7688, 0.3465, 0.7787], ["O", 0.3472, 0.6866, 0.4226], ["Si", 0.4135, 0.6883, 0.7193], ["O", 0.5473, 0.5648, 0.2221], ["O", 0.9666, 0.2173, 0.3176], ["O", 0.1657, 0.33, 0.8422], ["Si", 0.2877, 0.2993, 0.7081], ["Ta", 0.8283, 0.4978, 0.7342], ["O", 0.0863, 0.4524, 0.6155], ["O", 0.416, 0.4722, 0.4303], ["O", 0.3727, 0.843, 0.6064], ["O", 0.4199, 0.3566, 0.6702], ["O", 0.9236, 0.6284, 0.6035], ["O", 0.9105, 0.2249, 0.7099], ["O", 0.5218, 0.6829, 0.505], ["O", 0.115, 0.7381, 0.427], ["Ta", 0.8035, 0.5323, 0.8564], ["Ta", 0.2093, 0.6856, 0.4708], ["Ta", 0.9939, 0.6164, 0.3676], ["O", 0.5325, 0.5044, 0.5799], ["Si", 0.9217, 0.4005, 0.4594], ["Ta", 0.0779, 0.4441, 0.8359], ["O", 0.7619, 0.9645, 0.4727], ["O", 0.7833, 0.9151, 0.7209], ["O", 0.1905, 0.9093, 0.7832], ["Ta", 0.0354, 0.7988, 0.5579], ["O", 0.3441, 0.2317, 0.8266], ["O", 0.4804, 0.8527, 0.7063], ["O", 0.8955, 0.6834, 0.3421], ["O", 0.0296, 0.5999, 0.2212], ["O", 0.469, 0.0202, 0.3301], ["O", 0.4332, 0.0935, 0.6124], ["O", 0.8742, 0.468, 0.415], ["O", 0.0137, 0.9209, 0.6065], ["O", 0.0069, 0.6635, 0.7468], ["O", 0.1081, 0.6554, 0.5382], ["O", 0.9016, 0.1616, 0.5405], ["O", 0.1857, 0.1975, 0.3634], ["O", 0.8592, 0.2349, 0.4502], ["O", 0.9026, 0.282, 0.8567], ["Ta", 0.7454, 0.06, 0.7156], ["O", 0.3914, 0.8365, 0.4983], ["O", 0.4378, 0.6873, 0.7802], ["H", 0.6835, 0.0845, 0.2438], ["H", 0.6352, 0.6124, 0.2042], ["H", 0.7177, 0.2854, 0.2534], ["H", 0.0283, 0.6856, 0.2158], ["H", 0.6083, 0.7541, 0.8863], ["H", 0.4669, 0.1488, 0.8628], ["H", 0.8261, 0.7133, 0.9306], ["H", 0.5983, 0.9548, 0.8866]]}, "structure_after_r2scan": {"lattice_angstrom": [[11.0, 0.0, 0.0], [-5.5, 9.526, 0.0], [0.0, 0.0, 26.037]], "sites_fractional": [["Mo", 0.0827, 0.6207, 0.0571], ["S", 0.7493, 0.2867, 0.9971], ["S", 0.7487, 0.2877, 0.1172], ["Mo", 0.2489, 0.9538, 0.0569], ["S", 0.9168, 0.6201, 0.9971], ["S", 0.9149, 0.62, 0.1169], ["Mo", 0.0821, 0.1209, 0.0573], ["S", 0.7484, 0.7893, 0.9979], ["S", 0.7487, 0.7866, 0.1171], ["Mo", 0.2488, 0.4538, 0.057], ["S", 0.9153, 0.1209, 0.9974], ["S", 0.916, 0.1216, 0.1177], ["Mo", 0.4152, 0.787, 0.0572], ["S", 0.082, 0.4535, 0.997], ["S", 0.0827, 0.4545, 0.1173], ["Mo", 0.4153, 0.2871, 0.0568], ["S", 0.0824, 0.9546, 0.9971], ["S", 0.0824, 0.9536, 0.1171], ["Mo", 0.5814, 0.62, 0.0569], ["S", 0.2483, 0.287, 0.9969], ["S", 0.2493, 0.2877, 0.1172], ["Mo", 0.7487, 0.9552, 0.0578], ["S", 0.4147, 0.6201, 0.997], ["S", 0.4149, 0.6202, 0.117], ["Mo", 0.5822, 0.1206, 0.0571], ["S", 0.2492, 0.7872, 0.9969], ["S", 0.2488, 0.7875, 0.117], ["Mo", 0.7488, 0.4535, 0.0567], ["S", 0.4157, 0.1204, 0.9968], ["S", 0.4153, 0.1207, 0.1169], ["Mo", 0.9159, 0.7872, 0.057], ["S", 0.5818, 0.4537, 0.9967], ["S", 0.5822, 0.453, 0.1166], ["Mo", 0.9157, 0.2875, 0.0574], ["S", 0.5817, 0.9535, 0.9977], ["S", 0.5812, 0.954, 0.1174], ["O", 0.5921, 0.0035, 0.4172], ["O", 0.5549, 0.7706, 0.8795], ["O", 0.0183, 0.8717, 0.7091], ["Ta", 0.4397, 0.9655, 0.6642], ["O", 0.6787, 0.0646, 0.8868], ["Ta", 0.4933, 0.5069, 0.5081], ["Ta", 0.5929, 0.8573, 0.4588], ["O", 0.1891, 0.715, 0.3305], ["O", 0.3429, 0.7781, 0.244], ["Ta", 0.9087, 0.9006, 0.6594], ["O", 0.516, 0.1522, 0.5034], ["O", 0.2337, 0.442, 0.3837], ["O", 0.278, 0.6127, 0.8566], ["Ta", 0.5207, 0.4578, 0.2705], ["O", 0.2813, 0.6011, 0.703], ["Ta", 0.7912, 0.1329, 0.5915], ["O", 0.7141, 0.0803, 0.7811], ["O", 0.2646, 0.1519, 0.7289], ["O", 0.1392, 0.4334, 0.2502], ["O", 0.8244, 0.3133, 0.6029], ["Si", 0.5133, 0.2546, 0.4597], ["O", 0.5306, 0.7932, 0.3267], ["O", 0.1837, 0.3102, 0.6779], ["Ta", 0.5969, 0.5428, 0.6503], ["O", 0.7635, 0.7339, 0.6386], ["O", 0.5803, 0.2376, 0.407], ["O", 0.8666, 0.0445, 0.6355], ["Si", 0.6109, 0.1257, 0.3783], ["O", 0.709, 0.3569, 0.8704], ["O", 0.9586, 0.4792, 0.6772], ["Ta", 0.9798, 0.501, 0.5866], ["O", 0.5289, 0.6357, 0.691], ["O", 0.3222, 0.565, 0.3092], ["Ta", 0.7306, 0.2016, 0.8362], ["O", 0.3067, 0.3873, 0.5102], ["O", 0.2463, 0.8612, 0.6875], ["Ta", 0.4951, 0.903, 0.286], ["O", 0.0862, 0.4576, 0.767], ["O", 0.4492, 0.5078, 0.8486], ["Ta", 0.3606, 0.098, 0.7771], ["Si", 0.1264, 0.8255, 0.7304], ["Ta", 0.2492, 0.2983, 0.4285], ["O", 0.4782, 0.0991, 0.7278], ["O", 0.9008, 0.4423, 0.5199], ["Si", 0.4369, 0.6495, 0.8422], ["Ta", 0.4439, 0.6151, 0.3735], ["O", 0.946, 0.7892, 0.5082], ["O", 0.5401, 0.5316, 0.3369], ["O", 0.345, 0.4037, 0.7589], ["O", 0.7902, 0.5818, 0.7914], ["O", 0.7221, 0.4985, 0.6867], ["O", 0.647, 0.9999, 0.2427], ["Si", 0.887, 0.3018, 0.3118], ["O", 0.6618, 0.0791, 0.6587], ["Ta", 0.4362, 0.0018, 0.5509], ["O", 0.1194, 0.4997, 0.465], ["O", 0.3233, 0.3297, 0.2678], ["Si", 0.3314, 0.3649, 0.82], ["O", 0.5068, 0.1215, 0.831], ["O", 0.9999, 0.5648, 0.8583], ["O", 0.2481, 0.9449, 0.5359], ["O", 0.7656, 0.2167, 0.3536], ["O", 0.6216, 0.3762, 0.26], ["Ta", 0.1739, 0.6118, 0.2695], ["Ta", 0.1969, 0.3543, 0.3128], ["O", 0.809, 0.2726, 0.2557], ["O", 0.3518, 0.2092, 0.4463], ["O", 0.0673, 0.1759, 0.456], ["O", 0.62, 0.7574, 0.4083], ["Ta", 0.1099, 0.4332, 0.6879], ["O", 0.7818, 0.6652, 0.8968], ["O", 0.9832, 0.4732, 0.3213], ["O", 0.6374, 0.0271, 0.5522], ["Si", 0.9171, 0.1397, 0.4796], ["O", 0.5891, 0.4108, 0.485], ["O", 0.7842, 0.3429, 0.7721], ["O", 0.3722, 0.703, 0.4242], ["Si", 0.4433, 0.6976, 0.7219], ["O", 0.5708, 0.6065, 0.2235], ["O", 0.9954, 0.242, 0.3157], ["O", 0.1801, 0.3369, 0.8407], ["Si", 0.3096, 0.3064, 0.7076], ["Ta", 0.8542, 0.5025, 0.7327], ["O", 0.1217, 0.4686, 0.6148], ["O", 0.4397, 0.4891, 0.4305], ["O", 0.4038, 0.8554, 0.6059], ["O", 0.4446, 0.3646, 0.6711], ["O", 0.9491, 0.6467, 0.6046], ["O", 0.9368, 0.2424, 0.7083], ["O", 0.5471, 0.6998, 0.5064], ["O", 0.1399, 0.7526, 0.4308], ["Ta", 0.8235, 0.5464, 0.8569], ["Ta", 0.2351, 0.6989, 0.4734], ["Ta", 0.0153, 0.6336, 0.3713], ["O", 0.5536, 0.5162, 0.581], ["Si", 0.9453, 0.4175, 0.4636], ["Ta", 0.0973, 0.4553, 0.8356], ["O", 0.7881, 0.9806, 0.4726], ["O", 0.8196, 0.9323, 0.722], ["O", 0.211, 0.9144, 0.7825], ["Ta", 0.0581, 0.8121, 0.558], ["O", 0.3558, 0.2336, 0.8264], ["O", 0.5081, 0.8608, 0.7069], ["O", 0.9173, 0.7016, 0.3462], ["O", 0.0492, 0.6345, 0.2261], ["O", 0.5015, 0.0434, 0.3299], ["O", 0.4562, 0.1029, 0.6142], ["O", 0.8978, 0.4864, 0.4194], ["O", 0.0383, 0.9368, 0.6057], ["O", 0.0337, 0.6659, 0.7483], ["O", 0.1339, 0.6698, 0.5411], ["O", 0.9303, 0.1718, 0.5413], ["O", 0.2157, 0.2232, 0.3612], ["O", 0.8796, 0.2515, 0.4535], ["O", 0.9205, 0.2941, 0.8555], ["Ta", 0.7756, 0.0729, 0.7142], ["O", 0.4177, 0.8527, 0.4995], ["O", 0.4651, 0.6991, 0.7831], ["H", 0.7155, 0.1036, 0.2441], ["H", 0.6463, 0.6482, 0.199], ["H", 0.7449, 0.3113, 0.2533], ["H", 0.0181, 0.7023, 0.2273], ["H", 0.6266, 0.7497, 0.8906], ["H", 0.4878, 0.1628, 0.8607], ["H", 0.8268, 0.7191, 0.9273], ["H", 0.6248, 0.9621, 0.8858]]}, "definitions": "The barrier for holes is the channel's valence edge less the insulator's, and that for electrons is the insulator's conduction edge less the channel's. By our own rule, the glass's valence edge passes over one filled level for every 20 anions, which in oxides usually puts it 0.2 to 0.7 eV under the highest, and with nitrogen can put it further. Its conduction edge passes over up to as many empty levels that are spread over fewer than ten atoms.", "run_times": ["r²SCAN and HSE06 on the channel in our DFT code, 2 runs (3 to 12 atoms): 8 to 30 s each on 16 vCPUs (AMD EPYC, Intel Xeon).", "melt, quench and vibrations of the glass with PET-MAD, 6 runs (104 atoms): 1,249 to 1,874 s each on 4 vCPUs (AMD EPYC, Intel Xeon).", "r²SCAN relaxation of the glass in our DFT code, 6 runs (104 atoms): 142 to 403 s each on 16 vCPUs (AMD EPYC, Intel Xeon).", "levels of the glass in our DFT code, once with HSE06 and twice with dielectric-dependent PBE0, 6 runs (104 atoms): 232 to 567 s each on 16 vCPUs (AMD EPYC, Intel Xeon).", "melt and quench of the film with PET-MAD, 16 runs (126 atoms): 1,244 to 2,056 s each on 4 vCPUs (AMD EPYC, Intel Xeon).", "relaxation of the sheet on the film with PET-MAD and D3, 16 runs (162 atoms): 260 to 736 s each on 4 vCPUs (AMD EPYC, Intel Xeon).", "r²SCAN+rVV10 relaxation of the stack in our DFT code, 16 runs (162 atoms): 72 to 241 s each on 16 vCPUs (AMD EPYC, Intel Xeon)."]}